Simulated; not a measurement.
{"formula": "Y2Bi", "space_group": "P4/nmm", "property": "relaxed structure and formation energy", "method": {"name": "r²SCAN+rVV10", "program": "dft", "known_error": "On compounds with a large volume per atom in our tests, it missed measured formation enthalpies by 0.06 eV per atom and volumes by 1.7% on average. Its competing phases and elements may have used any of our builds. Put on one zero, their energies agreed within 0.13 meV per atom in nine of ten, but about one magnetic run in fifty ended in another state."}, "notes": ["A learned potential took the relaxation's first steps, and DFT finished it. No distortion of lower symmetry was looked for, except any that an order of spins or orbitals brings, so the crystal may be unstable against one.", "The values with spin–orbit coupling rest on a further run, with no atom moved and the spins started along c. All the others leave it out. In our tests on four compounds of Pb, formation energies lay 0.12 eV per atom below measured enthalpies on average without the coupling, and 0.03 below with it.", "The hull is built from a list of measured and predicted phases of these elements, in the same method. Most of those were relaxed by a learned potential and then loosely by DFT, which in a few left the potential's cell as it was.", "In our tests the cohesive energies of 22 transition metals missed by 0.4 eV per atom on average, and a compound carries its elements' errors in proportion.", "Without spin–orbit coupling, which lowers free atoms of Tl, Pb, Bi and Po, the cohesive energy is too high.", "The states at the Fermi level are averaged over about 0.1 eV.", "A label such as Y1 counts that element's sites, in the structure's order.", "The formation energy is relative to hcp Y (ferromagnetic in r²SCAN+rVV10, unlike the real metal; the moments lower that metal by about 40 meV per Y atom) and rhombohedral Bi."], "caution": "Some of these results are doubtful; see the notes after them.", "structure": {"origin_choice": 2, "cell": {"a": 4.529, "c": 8.587}, "sites": [["Y", "2a", 0.75, 0.25, 0], ["Y", "2c", 0.25, 0.25, 0.3497], ["Bi", "2c", 0.25, 0.25, 0.7187]], "relaxed_in": "r²SCAN+rVV10", "before_relaxation": {"source": "a calculated one from the Open Quantum Materials Database", "space_group": "P4/nmm", "origin_choice": 2, "cell": {"a": 4.556, "c": 8.568}, "sites": [["Y", "2a", 0.75, 0.25, 0], ["Y", "2c", 0.25, 0.25, 0.3469], ["Bi", "2c", 0.25, 0.25, 0.717]]}}, "values": {"formation_energy_eV_per_atom": -0.789, "energy_above_hull_meV_per_atom": 1, "cohesive_energy_eV_per_atom": 4.53, "band_gap_eV": 0.0, "states_at_fermi_level_per_eV_per_atom": 0.61, "unenhanced_sommerfeld_coefficient_mJ_per_K2_per_mol_of_atoms": 1.44, "density_g_per_cm3": 7.29, "volume_Å3_per_atom": 29.36, "magnetic_order": "ferromagnetic", "kind_of_order_is_decided_in_this_method": false, "net_moment_μB_per_formula_unit": 0.32, "formation_energy_with_spin_orbit_eV_per_atom": -0.762, "band_gap_with_spin_orbit_eV": 0.0, "states_at_fermi_level_with_spin_orbit_per_eV_per_atom": 0.62, "dimensions_of_bonding": 3, "is_polar": false, "nearest_neighbours_Å": {"Y–Bi": 3.17, "Y–Y": 3.2}, "neighbours": {"Y1": "8 Y (4 at 3.20 and 4 at 3.76 Å) and 4 Bi at 3.31 Å [distorted cuboctahedron]", "Y2": "5 Bi (1 at 3.17 and 4 at 3.26 Å) and 4 Y at 3.76 Å", "Bi": "9 Y (1 at 3.17, 4 at 3.26 and 4 at 3.31 Å)"}, "lowest_mixture_of_other_formulas": [{"formula": "Y5Bi3", "space_group": "Pnma", "share_of_atoms": 0.889, "formation_energy_eV_per_atom": -0.889, "structure_is_from": "the Materials Project"}, {"formula": "Y", "share_of_atoms": 0.111}], "energy_above_that_mixture_meV_per_atom": 1}, "notes_on_the_results": {"notes": ["Learned potentials relaxed some other structures of this formula and put them higher, and DFT didn't calculate them, so one may still be lower. The nearest is in space group I4/mmm, and is estimated to lie about 40 meV per atom higher.", "The relaxed crystal is itself among the listed phases, one from OQMD.", "The magnetic order is undecided, since the lowest states are too close to rank with confidence. DFT often gives a metal weak moments that the real one lacks, so this one's may not be real."]}, "run_times": {"relaxation_and_ground_state": ["The learned potential PET-MAD, first guess at the structure, which DFT may not use (6 atoms): 11 s on 4 vCPUs (AMD EPYC).", "r²SCAN+rVV10 single point, 7 runs (6 atoms): from 8 s (294 k-points, light settings) to 31 s (294 k-points, spin-polarised, light settings) on 4 vCPUs (AMD EPYC), summing to 2.3 min.", "r²SCAN+rVV10 single point, 8 runs (spin-polarised): from 11 s (12 atoms, 144 k-points, light settings) to 54 s (24 atoms, 72 k-points, light settings) on 16 vCPUs (AMD EPYC), summing to 2.6 min.", "r²SCAN+rVV10 relaxation, 4 runs (spin-polarised): from 14 s (6 atoms, 192 k-points, 5 steps) to 2.7 min (24 atoms, 64 k-points, 4 steps) on 16 vCPUs (AMD EPYC), summing to 5.8 min.", "r²SCAN+rVV10 single point with band energies (6 atoms, 512 k-points, bands at 126 k-points, spin-polarised): 16 s on 16 vCPUs (AMD EPYC).", "r²SCAN+rVV10 single point with density of states (6 atoms, 128 k-points, 1,024-point k-mesh for the density of states, spin-polarised): 10 s on 16 vCPUs (AMD EPYC).", "r²SCAN+rVV10+SOC single point with density of states (6 atoms, 128 k-points, 1,024-point k-mesh for the density of states): 19 s on 16 vCPUs (AMD EPYC).", "Together these used 2.6 vCPU-hours."]}}